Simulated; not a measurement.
{"formula": "MgHgSe2", "space_group": "P3m1", "property": "effective masses", "method": {"name": "r²SCAN+rVV10 without spin–orbit coupling or phonons, as the bare bands' conductivity masses, averaged over each edge's carriers at 300 K", "program": "The DFT code and BoltzTraP2 26.3.1", "known_error": "In our tests against HSE06 with spin–orbit coupling, r²SCAN's mean masses were 8% off for the electrons of 12 semiconductors and 13% off for the holes of nine, which were mostly too light."}, "notes": ["A carrier's mass is the harmonic mean over directions.", "The distance to the next band is the least at one k-point, among the states within 0.1 eV of the edge.", "Spin–orbit coupling on its heavy atoms can change the masses markedly.", "Spin–orbit coupling splits a degenerate valence top, and can make the holes' density-of-states mass lighter.", "The remaining notes are on the crystal's structure and ground state.", "Without spin–orbit coupling, a narrow gap in r²SCAN+rVV10 of a compound of Sb, Te, Hg or Tl can be too wide as well as too narrow."], "structure": {"cell": {"a": 4.279, "c": 6.94}, "sites": [["Mg", "1a", 0, 0, 0], ["Hg", "1b", "1/3", "2/3", 0.4892], ["Se", "1a", 0, 0, 0.6283], ["Se", "1b", "1/3", "2/3", 0.106]], "relaxed_in": "r²SCAN+rVV10", "starting_structure": "a calculated one from the Open Quantum Materials Database"}, "values": {"electron_mass_mₑ": 0.095, "electron_masses_by_direction_mₑ": {"in the ab plane": 0.083, "along c": 0.13}, "electron_density_of_states_mass_mₑ": 0.09, "effective_density_of_conduction_states_at_300_K_per_cm3": 6.8e+17, "conduction_bottom_at": "Γ", "distance_to_the_next_conduction_band_eV": 2.37, "hole_mass_mₑ": 0.9, "hole_masses_by_direction_mₑ": {"in the ab plane": 0.65, "along c": 3.5}, "hole_density_of_states_mass_mₑ": 1.7, "effective_density_of_valence_states_at_300_K_per_cm3": 5.6e+19, "valence_top_at": "Γ", "distance_to_the_next_valence_band_eV": 0.0}, "ground_state": {"method": "r²SCAN+rVV10", "program": "dft", "energy_above_hull_meV_per_atom": 38, "magnetic_order": "none"}, "notes_on_the_results": {"notes": ["Two bands meet at the valence top."]}, "run_times": {"this_property": ["r²SCAN+rVV10 single point with band energies, 6 runs (4 atoms, 243 k-points): from 7 s (bands at 69 k-points) to 12 s (bands at 320 k-points) on 4 vCPUs (AMD EPYC), summing to 59 s.", "BoltzTraP2, band interpolation and Boltzmann transport (4 atoms, 4 bands, 293 irreducible k-points): 22 s on 4 vCPUs (Intel Xeon).", "Together these used 5.4 vCPU-minutes."]}}